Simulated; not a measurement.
{"formula": "Mn2InO5", "space_group": "Pbam", "property": "orbital make-up of the electronic states", "method": {"name": "r²SCAN+U (U = 1.7 eV on Mn), with Löwdin's projections of the states", "program": "our DFT code", "known_error": "In our tests on eleven compounds of Cr to Ni, VASP's U, which acts on other orbitals than our DFT code's, gave the d states 1 to 9 points more of the valence edge, in one made the lowest empty state another band's, and moved the d states' centre up by up to 0.4 eV and the anion's p down by up to 0.6 in the five where those were compared, while another choice of orbitals often changes a share by 10 to 60% of itself."}, "notes": ["Our DFT code projects the states on free atoms' orbitals, made orthogonal by Löwdin's method, and our own script averages over energy, so counts and shares are approximate.", "A shell's centre is the mean energy of the middle 80% of its filled states, over all its element's atoms, and its marks are the means around their 10% and 90% points. Its count includes its share of the bonds, so a formally empty shell has one too.", "What a shell has below the lowest energy that is counted, as in the 2s bands of N, O and F, is left out, so its count can be short.", "Energies are from the valence-band top, and states are counted down to −12 eV, or −17 for In 5s. A shell may have gaps between its marks, so its centre is a mean and needn't be a level. Weight in a distant band can pull a mark far out, and the centre too.", "The U lowers the filled states of the shell that it acts on and raises the empty ones, so these figures depend on its size.", "The shares of the highest filled and the lowest empty state are means over any states that are degenerate with them. Those within 0.3 eV can differ, since a flatter band nearby can outweigh that state.", "The rest of the states lies in shells that aren't named, such as most elements' outer s, or in no orbital, as between the atoms. Most metals' empty p shells aren't projected on, so their neighbours' counts and shares take in part of that weight.", "These states are calculated without spin–orbit coupling, which would split In 5p.", "The remaining notes are on the crystal's structure and ground state.", "In our tests on oxides, the gap in r²SCAN with a U missed measured ones by 0.5 eV on average, and was about as often too wide as too narrow.", "r²SCAN+U can choose the wrong magnetic order, or give one to a crystal that really has none."], "caution": "The crystal's structure or ground state is in some doubt; see the notes after the results.", "structure": {"cell": {"a": 7.627, "b": 8.02, "c": 5.62}, "sites": [["Mn", "4e", 0, 0, 0.2437], ["Mn", "4g", 0.1044, 0.3434, 0], ["In", "4h", 0.1537, 0.6469, 0.5], ["O", "4f", 0, 0.5, 0.2369], ["O", "4g", 0.1294, 0.9014, 0], ["O", "4h", 0.1432, 0.9174, 0.5], ["O", "8i", 0.1398, 0.1919, 0.2501]], "relaxed_in": "r²SCAN+U (U = 1.7 eV on Mn)", "starting_structure": "a calculated one from the Materials Project"}, "values": {"filled_shells": {"Mn 3d": {"electrons_per_atom": 4.8, "centre_eV": -3.84, "lower_mark_eV": -6.1, "upper_mark_eV": -1.2}, "In 5s": {"electrons_per_atom": 0.5, "centre_eV": -5.64, "lower_mark_eV": -7.1, "upper_mark_eV": -2.8}, "In 5p": {"electrons_per_atom": 0.7, "centre_eV": -4.23, "lower_mark_eV": -6.0, "upper_mark_eV": -1.8}, "O 2p": {"electrons_per_atom": 5.0, "centre_eV": -3.3, "lower_mark_eV": -5.8, "upper_mark_eV": -1.1}}, "shares_within_0.3_eV_of_the_valence_band_top_percent": {"O 2p": 58, "Mn 3d": 38, "the rest": 4}, "shares_within_0.3_eV_of_the_conduction_band_bottom_percent": {"Mn 3d": 57, "O 2p": 28, "In 5s": 4, "In 5p": 2, "the rest": 9}, "shares_of_the_highest_filled_state_percent": {"O 2p": 60, "Mn 3d": 36, "the rest": 4}, "shares_of_the_lowest_empty_state_percent": {"Mn 3d": 60, "O 2p": 25, "In 5s": 3, "In 5p": 2, "the rest": 10}}, "ground_state": {"method": "r²SCAN+U", "program": "our DFT code", "energy_above_hull_meV_per_atom": 6, "magnetic_order": "antiferromagnetic"}, "notes_on_the_results": {"notes": ["The remaining notes are on the crystal's structure and ground state.", "The electrons with a U may settle in several states, and this is the lowest that a search found in this cell."]}, "run_times": {"this_property": ["Our DFT code, r²SCAN+U single point with density of states (32 atoms, 60 k-points, 560-point k-mesh for the density of states, spin-polarised): 3.0 min on 16 vCPUs (AMD EPYC)."]}}